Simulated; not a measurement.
{"material": "bilayer Nb₂PdSe₆", "family": "van der Waals bilayers", "design": {"layer": "Nb2PdSe6"}, "joint": "bilayer Nb₂PdSe₆", "method": "Two layers in vacuum, at 0 K, with their atoms and lattice relaxed in r²SCAN+rVV10 (PAW, 500 eV, and 700 eV for the lattice). They are also pressed up to 1.2 Å closer and relaxed again, and the lower minimum is kept. Stiffnesses are those between the layers' centres of mass, with each plane of atoms free to move as a whole, and that for shear is the mean of two directions. The parted layers keep the joint's lattice. Where a crystal has two unlike gaps that alternate, only one is calculated. Band gaps are found on a k-mesh, where any spin–orbit shift is r²SCAN's, and any shift to HSE06 is interpolated from a mesh that may be coarser. Energies and forces have no spin–orbit coupling or dipole correction. No other stacking, magnetic order or charge-density wave is sought.", "check_against_measurements": {"summary": "Against the shear modes of few-layer graphene, hBN and 18 stacks of chalcogenides, measured by Raman scattering or pump and probe, the mean shear stiffness was 38% off in a change between two of them, and it met the check's bar only without Bi₂Te₃ (Zhao et al., 2014), which had been set aside beforehand. It was too low in every case, and by 26 to 62% in the tellurides, among them MnBi₂Te₄ (Bartram et al., 2022), the only magnet or ternary, and one crystal's softer direction was threefold off (Froehlicher et al., 2017). Against breathing modes the normal stiffness was too low in 17 of 20 crystals, and most of its error is from Bi₂Te₃ and MnBi₂Te₄, whose measurements others contradict. The gap was 0.15 Å wider on average than 26 bulk crystals' (Crystallography Open Database), or 0.08 Å without the four whose outermost atoms are pnictogens. The work of separation missed its bar, and at 0.19 J/m² off in a change did no better than predicting none.", "properties": {"shear stiffness": {"bar": "met", "least_change_taken_as_resolved": "40%"}, "normal stiffness": {"bar": "missed, with an error in a change of 76% on all 20 crystals, against a bar of 28%, and 104% for predicting no change", "least_change_taken_as_resolved": "80%"}, "gap between the layers": {"bar": "missed, with an error in a change of 0.33 Å, against a bar of 0.15, and 0.64 for predicting no change", "least_change_taken_as_resolved": "0.35 Å"}}, "failed": {"work of separation": "an error in a change of 0.19 J/m², against a bar of 0.10 and 0.19 for predicting no change"}}, "start": "The layers began as they lie in a library's structure of the crystal, which a learned potential had relaxed. The library doesn't list that structure as measured. Their gap began at 2.74 Å. Once relaxed, they were pressed 1.2 Å closer and relaxed again, which led to the same energy, within 0.002 J/m².", "spins": "The calculation has no spin polarisation.", "k_mesh": [16, 6], "values": {"normal_stiffness_GPa_per_nm": 62.7, "breathing_mode_per_cm": 30.0, "breathing_mode_share_of_rigid_motion": 0.98, "shear_stiffness_GPa_per_nm": 22.1, "shear_modes_per_cm": [16.8, 18.3], "gap_between_outermost_nuclei_angstrom": 2.362, "nearest_atoms": "Se–Se", "nearest_distance_angstrom": 3.52, "work_of_separation_J_per_m2": 0.352, "rigid_pull_angstrom_and_J_per_m2": [[-0.3625, 0.0602], [-0.1825, 0.0129], [-0.0025, 0.0], [0.1775, 0.0087], [0.3575, 0.03], [0.5375, 0.0575], [0.7175, 0.0873], [0.8975, 0.1167], [1.0775, 0.1445]], "one_layer_as_it_lies_in_the_joint": {"method": "r²SCAN+rVV10 without spin–orbit coupling", "band_gap_eV": 0}, "bilayer": {"method": "r²SCAN+rVV10 without spin–orbit coupling", "band_gap_eV": 0}}, "structure_before_relaxing": {"lattice_angstrom": [[3.4121, 0.0, 0.0], [-1.706, 9.5337, 0.0], [0.0, 0.0, 25.92]], "symbols": ["Nb", "Pd", "Se", "Se", "Se", "Se", "Se", "Se", "Nb", "Nb", "Pd", "Se", "Se", "Se", "Se", "Se", "Se", "Nb"], "positions_angstrom": [[1.706, 2.814, 10.076], [0.0, 0.0, 9.64], [0.0, 1.513, 11.592], [0.0, 2.025, 8.226], [0.0, 4.626, 11.014], [1.706, 4.908, 8.266], [1.706, 7.509, 11.054], [1.706, 8.02, 7.688], [0.0, 6.72, 9.204], [0.0, 3.836, 16.716], [1.706, 1.022, 16.28], [1.706, 2.536, 18.232], [1.706, 3.047, 14.866], [1.706, 5.648, 17.654], [0.0, 5.93, 14.906], [0.0, 8.531, 17.694], [0.0, 9.042, 14.328], [1.706, 7.742, 15.844]], "layer": [0, 0, 0, 0, 0, 0, 0, 0, 0, 1, 1, 1, 1, 1, 1, 1, 1, 1]}, "structure": {"lattice_angstrom": [[3.3851, 0.0, 0.0], [-1.6926, 9.4873, 0.0], [0.0, 0.0, 25.92]], "symbols": ["Nb", "Pd", "Se", "Se", "Se", "Se", "Se", "Se", "Nb", "Nb", "Pd", "Se", "Se", "Se", "Se", "Se", "Se", "Nb"], "positions_angstrom": [[1.693, 2.799, 10.283], [0.0, -0.014, 9.855], [0.0, 1.505, 11.78], [0.0, 2.001, 8.451], [0.0, 4.594, 11.208], [1.692, 4.867, 8.483], [1.693, 7.445, 11.237], [1.692, 7.978, 7.91], [0.0, 6.664, 9.396], [0.0, 3.84, 16.527], [1.693, 1.031, 16.068], [1.693, 2.527, 18.013], [1.692, 3.06, 14.685], [1.693, 5.637, 17.44], [0.0, 5.91, 14.714], [0.0, 8.504, 17.472], [0.0, 8.999, 14.142], [1.693, 7.705, 15.639]], "layer": [0, 0, 0, 0, 0, 0, 0, 0, 0, 1, 1, 1, 1, 1, 1, 1, 1, 1]}, "run_times": ["r²SCAN+rVV10 relaxation of the lattice in the DFT code, 2 runs (18 atoms): 1,038 to 2,030 s each on 16 vCPUs (Intel Xeon).", "r²SCAN+rVV10 relaxation, 3 runs (9 to 18 atoms): 28 to 252 s each on 16 vCPUs (AMD EPYC, Intel Xeon).", "r²SCAN+rVV10 single points, 12 runs (18 atoms): 53 to 957 s each on 16 vCPUs (AMD EPYC, Intel Xeon).", "r²SCAN+rVV10 band edges, 2 runs (9 to 18 atoms): 26 to 41 s each on 16 vCPUs (AMD EPYC)."]}